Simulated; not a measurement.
{"material": "amorphous Ge₁₅Se₆₇Te₁₈", "nominal_atomic_percent": {"Ge": 15.0, "Se": 67.0, "Te": 18.0}, "how_its_cells_were_made": "A learned potential (a NEP) cooled 6 melts of about 100 atoms (starting temperature 1200 K) at 0.7 K/ps, under 0.3 GPa, and another, PET-MAD, annealed them. VASP, in r²SCAN+rVV10 without spin, then relaxed each glass's atoms and volume at 0 K. The melts were cooled under a load, which was chosen to bring six trial glasses near their measured densities. So fast a quench leaves more disorder than a real glass has, and the composition may really crystallise or unmix.", "cells": 6, "density": {"method": "The volume that VASP's r²SCAN+rVV10 gave after the learned potential's quench.", "known_error": "It was about 4% under the measured density in 32 chalcogenide glasses and films.", "g_per_cm3": 4.49}, "thermal_conductivity": {"method": "Calculated by the harmonic theory of Allen and Feldman, in r²SCAN+rVV10 without spin, by our plane-wave PAW DFT code. That relaxed each cell's atoms again at its volume, to 0.003 eV/Å, and found its force constants by perturbation theory, at 300 eV and Γ. They were interpolated to 4×4×4 wavevectors, with the long-ranged forces of the Born charges. Those forces are left out in cells 4 and 6, where the filled and empty levels at that k-point, which may be a defect's, lie within 0.5 eV, and the levels there are smeared by 0.05 eV. A mode's diffusivity sums its couplings to the others by the heat flux, and we gave that sum's delta function a Gaussian's standard deviation of 0.34 to 0.35 meV, which is four spacings of the lower half of the modes. The modes have Bose–Einstein statistics, and the structure is frozen at every temperature. Anharmonicity, the long free paths of sound waves, any electrons' heat and a film's interfaces are left out.", "known_error": "It usually reads low, and it failed its check on changes. For about 35 chalcogenide glasses and films at room temperature, it gave a median of about 0.75 of the measured value, and 0.6 to 1.15 for eight in ten. Most bulk selenides read about 0.7, as did Ge₂Sb₂Te₅, the best-measured film, while one laboratory's films and two Te-rich glasses mostly read high. It followed the changes among bulk Ge–Ga–Se glasses, but among like tellurides it did worse than assuming none. Other temperatures are unchecked, and many such glasses soften or crystallise below 600 K.", "numerical_tests": "In tests on about ten chalcogenide cells, another k-point moved the value at 300 K by up to 4%, and the recommended 500 eV by about 1% at most. Leaving out the Born charges' forces lowered it by 2 to 6%. VASP's force constants, with our own sum, gave 7% more in one cell. Twice the atoms moved GeSe₂'s by −1 ± 3%.", "cautions": ["Some of these results are doubtful; see the notes after them."], "at_300_k_w_per_m_k": 0.126, "its_standard_error_over_the_cells": 0.002, "by_cell_at_300_k_w_per_m_k": {"1": 0.131, "2": 0.119, "3": 0.132, "4": 0.124, "5": 0.125, "6": 0.122}, "thermal_diffusivity_at_300_k_mm2_per_s": 0.102, "by_temperature_w_per_m_k": {"100 K": 0.117, "150 K": 0.122, "200 K": 0.124, "250 K": 0.125, "300 K": 0.126, "400 K": 0.126, "500 K": 0.127, "600 K": 0.127}, "notes_on_the_results": {"cautions": ["In cell 4, some interpolated modes away from Γ are imaginary, and are left out."]}}, "minimum_thermal_conductivity": {"method": "Cahill and Pohl's formula, for comparison, with the speeds of sound from Voigt's averages of VASP's r²SCAN+rVV10 elastic constants. For those a learned potential proposed how the ions follow a strain.", "known_error": "It reads high. For about 35 chalcogenides, the value at 300 K was a median 1.3 times the measured one, and 1.1 to 2.1 for eight in ten. Such cells' Young's moduli average about 14% under the measured ones, so the speeds are probably a little low.", "longitudinal_and_transverse_speeds_km_per_s": [2.04, 1.1], "at_300_k_w_per_m_k": 0.23, "at_high_temperature_w_per_m_k": 0.23}, "thermodynamics": {"method": "Our harmonic sums over the same r²SCAN+rVV10 modes of our DFT code, at constant volume.", "known_error": "They weren't checked against measurements. They leave out anharmonicity, expansion, the glass transition and the configurational entropy.", "heat_capacity_j_per_g_k": {"100 K": 0.207, "150 K": 0.243, "200 K": 0.26, "250 K": 0.269, "300 K": 0.274, "400 K": 0.28, "500 K": 0.282, "600 K": 0.284}, "vibrational_entropy_at_300_k_j_per_k_and_mole_of_atoms": 43.7, "zero_point_energy_mev_per_atom": 24.8}, "vibrations": {"method": "Our sums over the same harmonic r²SCAN+rVV10 modes and Allen–Feldman diffusivities of our DFT code, with the cells pooled. A participation ratio is 1 where all atoms share a mode's energy equally.", "known_error": "They weren't checked against measurements. In four cells of various glasses, VASP's wavenumbers agreed within about 5 cm⁻¹ (root mean square). So small a cell describes the lowest band poorly, and overstates a localised mode's participation ratio.", "columns": ["per cent of the modes", "their mean diffusivity in mm²/s", "per cent of the conductivity at 300 K", "their mean participation ratio at Γ", "per cent of the infrared intensity at Γ, by the Born charges of cells 1, 2, 3 and 5"], "by_wavenumber_per_cm": {"0 to 20": [3.8, 0.396, 15.3, 0.35, 0.4], "20 to 40": [10.5, 0.245, 26.5, 0.45, 1.6], "40 to 60": [11.7, 0.179, 21.5, 0.45, 2.3], "60 to 80": [11.3, 0.132, 15.2, 0.43, 4.3], "80 to 100": [10.9, 0.094, 10.4, 0.39, 5.0], "100 to 120": [8.2, 0.062, 5.1, 0.32, 4.5], "120 to 140": [4.9, 0.026, 1.3, 0.18, 3.2], "140 to 160": [1.5, 0.011, 0.2, 0.07, 3.6], "160 to 180": [2.4, 0.013, 0.3, 0.06, 4.7], "180 to 200": [6.7, 0.016, 1.0, 0.11, 7.7], "200 to 220": [5.0, 0.009, 0.4, 0.06, 5.1], "220 to 240": [4.3, 0.007, 0.3, 0.06, 7.5], "240 to 260": [5.4, 0.017, 0.8, 0.1, 17.8], "260 to 280": [6.8, 0.018, 1.1, 0.11, 20.0], "280 to 300": [4.7, 0.013, 0.5, 0.09, 8.7], "300 to 320": [1.9, 0.009, 0.1, 0.07, 3.8]}}, "dielectric_response": {"method": "Perturbation theory in r²SCAN+rVV10 by our DFT code, on one shifted k-point, with the ions' part from the harmonic modes at Γ. One soft mode can dominate that part in a cell, so these are medians over cells 1, 2, 3 and 5.", "known_error": "These weren't checked against measurements, and defect levels in a quenched cell's gap can inflate them. In 99 chalcogenide cells the electronic constant was a median 6% above that of a method in VASP, and the static one 9%. In cells 1, 2 and 5, the program warned that the k-points may be too few for this response.", "electronic_dielectric_constant": 8.45, "static_dielectric_constant": 13.1, "mean_born_charges_e": {"Ge": 2.47, "Se": -0.76, "Te": 0.78}}, "run_times": ["r²SCAN+rVV10 relaxation, perturbation theory with a field and Allen–Feldman sums in our DFT code, 4 runs (100 atoms): 1,272 to 3,070 s each on 16 vCPUs (AMD EPYC).", "r²SCAN+rVV10 relaxation, perturbation theory and Allen–Feldman sums in our DFT code, 2 runs (100 atoms): 1,209 to 1,234 s each on 16 vCPUs (AMD EPYC)."]}